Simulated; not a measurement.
{"formula": "C2H8NO2P", "space_group": "P2_1/c", "property": "refractive index and optical absorption", "method": {"name": "r²SCAN+rVV10 by independent particles, moved to HSE06's gap, without excitons, local fields, phonons or spin–orbit coupling", "program": "dft", "known_error": "In our tests on three crystals of molecules or rare-gas atoms the refractive index was 6 to 9% too high, partly because their relaxed cells are denser than the measured ones."}, "notes": ["The onsets rest on HSE06's gap, which is too narrow in such crystals, and leave out excitons, which lower a real edge and so take back much of that error, or reverse it. In our two tests, that gap lay 0.3 and 0.4 eV above the measured edge of absorption.", "Coordinates of k are in the reciprocal axes of the conventional cell.", "The remaining notes are on the crystal's structure and ground state.", "In a crystal of molecules, the gap in r²SCAN+rVV10 was typically 35 to 45% narrower than by G₀W₀ in our tests."], "values": {"refractive_index_at_long_wavelengths": 1.6, "electronic_permittivity": 2.55, "refractive_index_at_589_nm": 1.61, "refractive_index_at_589_nm_by_polarisation": {"at 40° from a": 1.6, "at 31° from c": 1.62, "along b": 1.62}, "birefringence_at_long_wavelengths": 0.02, "birefringence_at_589_nm": 0.02, "abbe_number": 69, "onset_of_direct_absorption_at_1_per_μm_eV": 7.17, "onset_above_band_gap_eV": 0.43, "onset_of_direct_absorption_at_10_per_μm_eV": 8.26, "direct_absorption_at_589_nm_per_μm": 0, "efficiency_of_an_ideal_solar_cell_0.5_μm_thick_by_direct_absorption_percent": 0.0}, "structure": {"cell": {"a": 5.848, "b": 6.115, "c": 13.043, "beta": 99.69}, "sites": [["C", "4e", 0.1391, 0.2296, 0.1431], ["C", "4e", 0.2828, 0.719, 0.9942], ["H", "4e", 0.1423, 0.0918, 0.6475], ["H", "4e", 0.1808, 0.7538, 0.0553], ["H", "4e", 0.2176, 0.1789, 0.0766], ["H", "4e", 0.2337, 0.2302, 0.3045], ["H", "4e", 0.2527, 0.5235, 0.7511], ["H", "4e", 0.2787, 0.5434, 0.9785], ["H", "4e", 0.4526, 0.1663, 0.2377], ["H", "4e", 0.4622, 0.7291, 0.5199], ["P", "4e", 0.1615, 0.6337, 0.3787], ["O", "4e", 0.1667, 0.1097, 0.8988], ["O", "4e", 0.2707, 0.7061, 0.2862], ["N", "4e", 0.2768, 0.1439, 0.2406]], "relaxed_in": "r²SCAN+rVV10", "starting_structure": "a calculated one from the Materials Project"}, "ground_state": {"method": "r²SCAN+rVV10", "program": "dft", "energy_above_hull_meV_per_atom": 57, "magnetic_order": "none"}, "notes_on_the_results": {"notes": ["Every transition is moved up by 1.16 eV, which makes the least direct gap 7.13 eV, as in HSE06. The band gap in HSE06 is 6.74 eV, and without phonons nothing is absorbed between the two.", "The transition across r²SCAN+rVV10's least direct gap, at a point near k = (0.08, 0, 0.08), is forbidden or nearly so: its Kane energy 2|p|²/m is under 0.01 eV. The first transition at that point whose mean Kane energy is 1 eV or more lies 1.06 eV higher.", "Some polarisation reaches 1 per μm at 7.14 eV, and at 7.56 eV all of them do, a spread of 0.42 eV. The first polarisation lies at 38° from a and the last at 19° from c, 81° apart.", "Up to 14 eV, the mean ε₂, smoothed by 0.1 eV, has a peak of 3.7 at 13.0 eV."]}, "run_times": {"this_property": ["HSE06 single point with band energies (56 atoms, 18 k-points, bands at 7 k-points): 29 s on 16 vCPUs (AMD EPYC).", "r²SCAN+rVV10 single point with independent-particle optics (56 atoms, 40 k-points, 20-point k-mesh for the optics, 204 bands, k·p interpolation between the k-points): 30 s on 16 vCPUs (AMD EPYC).", "r²SCAN+rVV10 single point with independent-particle optics (56 atoms, 40 k-points, 1 k-point for the optics, 91 empty bands): 22 s on 16 vCPUs (AMD EPYC).", "Together these used 22 vCPU-minutes."]}}